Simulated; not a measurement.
{"step": "CH2NH2* → CH2NH* + H*", "face": "Ni(111)", "about": "Part of a network of reactions for the thermal atomic layer deposition of Ni on itself. The slab was cut from the crystal at rev-vdW-DF2's lattice (a = 3.497 Å), and is 6.1 Å thick, with its lowest 50% of atoms held. It's a magnet in rev-vdW-DF2, with up to 0.7 μB on an atom, and the learned potentials that proposed its structures take no spin. In rev-vdW-DF2's tests of this slab with Cl, CO and an adatom, a finer k-mesh than the energies' moved an energy of adsorption by up to 0.01 eV (0.8%), a wider cell (where the site was the same) by 0.007 eV (0.4%), and more held layers by 0.01 eV (0.6%), where the percentages are of those energies' mean size. r²SCAN+rVV10 makes the clean slab a stronger magnet than rev-vdW-DF2 does (0.81 μB an atom against 0.65), and can stand apart on it: counted from CH₄ and H₂, it puts a C atom 0.48 eV higher, against at most 0.13 on the pure metals without spin.", "method": "Plane-wave PAW DFT in our DFT code. rev-vdW-DF2 made the structures and vibrations, from starts that learned potentials proposed, and r²SCAN+rVV10, optB88-vdW and RPBE are single points on those structures. optB88-vdW is close kin to rev-vdW-DF2, so their agreement shows little, and RPBE has no dispersion, so it binds large fragments too weakly. A star marks what is adsorbed. Each fragment is alone in its cell on a clean face, where a film that grows is crowded and rough. Energies are electronic, with no zero-point energy unless they say so. The slab is Ni64, with its lowest 32 atoms held, in a cell of 0.85 nm² by 22.5 Å, with a dipole correction. Its k-mesh is 2×2 shifted for structures and 3×3 shifted for energies, which are extrapolated from a Gaussian smearing of 0.2 eV. Each energy had a search for lower electronic states. rev-vdW-DF2's also tested for a magnet, and the other methods have spin only where it found one. Wavenumbers are with the slab held still, so by the reduced mass the stretch of a bond to one of its atoms is too low, by up to about half where that atom is much the lighter. Reactants and products are each at their lowest found, and apart, from runs that aren't among those timed here. Atoms count as bonded within 1.22 times the sum of their covalent radii plus 0.1 Å, and hollows of different stacking aren't told apart.", "search": "The learned potential PET-MAD began 18 scans and 40 guesses with the bonds half made, and refined the lowest, which it also tried at 24 other places. Another learned potential climbed from 32 copies of the lowest tops. DFT tried 3 of the lowest paths, and a lower one may exist. Moves between sites and conformers are taken to be faster than the step. One calculator jumped between all these structures, which is the likely cause of any warning on its trajectory's energy.", "known_errors": ["Against 15 barriers of small molecules on Ru, Rh, Ir and NiAl, derived from measurements (three are those of functionals that match molecular beams, one of them RPBE), the mean absolute error was 0.41 eV (46% of the mean size) in rev-vdW-DF2, 0.50 (55%) in r²SCAN+rVV10, 0.35 (39%) in optB88-vdW and 0.16 (18%) in RPBE. On average rev-vdW-DF2 put the 7 from the gas 0.56 eV (77%) too low, the 5 splittings on the surface 0.29 eV (31%) too low and the 3 recombinations 0.28 eV (22%) too high. In rev-vdW-DF2, 29 differences between them of over 0.2 eV (0.87 on average) were 58% off, and 86% had the right sign. So rev-vdW-DF2 missed our pass mark (0.2 eV and 25%, with differences under 50% off and 85% right in sign). RPBE met it. Trends between faces are barely tested. No measured case had a halogen, a precursor or a large ligand, or was on Mo or a silicide.", "A random 162 steps were searched again on PET-MAD alone, about three times as hard and from another seed. In rev-vdW-DF2 its top was over 0.1 eV lower (about 14% of a typical barrier) in 24, and that much higher in 11. Only 10 of the lower ones were converged saddles that lead to the products, and those were at most 0.5 eV lower.", "As a test of the program alone, VASP made r²SCAN+rVV10 single points on the same structures for 1099 steps of smaller fragments without spin. Its barriers differed from our DFT code's by a mean 0.004 eV (0.6% of their mean size), and by at most 0.03."], "outcome": "The top is a saddle that was converged on DFT's forces, with a negative curvature along its mode. DFT relaxations from its two sides gave the structures before and after it. Those could stop at 0.05 eV/Å, so either may be a shelf and no true minimum.", "top_above_the_reactants_eV": {"rev-vdW-DF2": 1.14, "r²SCAN+rVV10": 1.14, "optB88-vdW": 1.26, "RPBE": 1.26, "range": "0.12 eV, 10% of their mean size (0.12 eV without RPBE)"}, "reaction_energy_eV": {"rev-vdW-DF2": 0.0, "r²SCAN+rVV10": -0.2, "optB88-vdW": 0.11, "RPBE": 0.21, "range": "0.41 eV, 315% of their mean size (0.31 eV without RPBE)", "signs": "differ"}, "rates": {"about": "By transition-state theory, at kT/h over the highest in free energy of the top and the two sides, with no tunnelling, diffusion or count of equivalent paths. Where two fragments meet, a constant is per site, and is to be multiplied by both coverages. The adsorbate's atoms vibrate harmonically on a rigid slab, with imaginary modes and those under 50 cm⁻¹ raised to that, which understates the entropy of what is loosely bound.", "°C": [200, 300, 400], "forward": {"rev-vdW-DF2_zero_point_change_to_the_top_eV": -0.29, "rev-vdW-DF2_prefactor_over_the_top_at_300_°C_per_s": "1.0e+13", "log10_rate_constant_per_s": {"rev-vdW-DF2": [3.9, 5.6, 6.8], "r²SCAN+rVV10": [3.9, 5.6, 6.8], "optB88-vdW": [2.6, 4.5, 5.9], "RPBE": [2.6, 4.5, 5.9], "range": [1.3, 1.1, 0.9], "range_without_RPBE": [1.3, 1.1, 0.9]}}, "backward": {"rev-vdW-DF2_zero_point_change_to_the_top_eV": -0.11, "rev-vdW-DF2_prefactor_over_the_top_at_300_°C_per_s": "3.7e+13", "log10_rate_constant_per_s": {"rev-vdW-DF2": [2.5, 4.5, 5.9], "r²SCAN+rVV10": [0.4, 2.8, 4.5], "optB88-vdW": [2.4, 4.4, 5.9], "RPBE": [3.4, 5.3, 6.6], "range": [3.0, 2.5, 2.1], "range_without_RPBE": [2.1, 1.7, 1.4]}}}, "in_rev-vdW-DF2": {"apart": {"CH2NH2*": "C to 1 Ni; N to 1 Ni", "CH2NH*": "C to 2 Ni; H to 1 Ni; N to 2 Ni", "H*": "H to 3 Ni"}, "along_the_path": {"before": {"eV_against_the_top_on_the_structures_mesh": -1.13, "parting_N4–H6_Å": 1.02, "bonded": "C to 2 Ni; N to 1 Ni"}, "top": {"eV_against_the_top_on_the_structures_mesh": 0.0, "parting_N4–H6_Å": 1.48, "bonded": "C to 3 Ni; N to 1 Ni; H to 1 Ni"}, "after": {"eV_against_the_top_on_the_structures_mesh": -1.08, "parting_N4–H6_Å": 2.79, "bonded": "C to 2 Ni; H to 1 Ni; N to 2 Ni; H to 3 Ni"}}, "at_the_top": {"bonds_to_the_slab_Å": {"C1–Ni(s)": [2.12, 2.2, 2.25], "N4–Ni(s)": [1.98], "H6–Ni(s)": [1.69]}, "own_bonds_Å": {"C1–H2": 1.11, "C1–H3": 1.13, "C1–N4": 1.39, "N4–H5": 1.03}, "bader_charge_e": -0.25, "bader_charges_e": {"C1": 0.14, "H2": 0.06, "H3": 0.04, "N4": -0.96, "H5": 0.38, "H6": 0.08}, "work_function_eV": {"clean": 5.33, "with_it": 4.76}, "d_band_centre_of_the_bonded_atoms_when_clean_eV": -1.46, "moment_of_the_cell_μB": {"clean": 41.45, "with_it": 40.25}, "largest_move_of_a_slab_atom_Å": 0.09, "wavenumbers_cm-1": "1234i 125 138 231 283 335 502 560 714 959 1017 1136 1156 1227 1320 2597 2845 3341", "structure_Å": "C1 0.00 0.00 1.71; H2 0.02 -1.02 2.15; H3 0.98 0.53 1.93; N4 -1.11 0.77 2.04; H5 -1.92 0.24 2.41; H6 -1.39 1.95 1.20; Ni(s) -0.11 -1.46 0.07; Ni(s) -1.39 0.68 0.08; Ni(s) 1.15 0.67 0.06"}}, "run_times": ["a search for a fragment's poses with the learned potential PET-MAD (70 atoms): 117 s on 16 vCPUs (AMD EPYC).", "a search for a step's saddles with the learned potential PET-MAD (70 atoms): 674 s on 16 vCPUs (Intel Xeon).", "rev-vdW-DF2 search for a saddle and its ends in our DFT code, with the learned potential PET-MAD choosing the steps (70 atoms): 1,948 s on 16 vCPUs (AMD EPYC).", "rev-vdW-DF2 relaxation of a slab in our DFT code (64 atoms): 78 s on 16 vCPUs (AMD EPYC).", "rev-vdW-DF2 single point on a slab in our DFT code, with a search for lower electronic states, 3 runs (64 to 70 atoms): 145 to 443 s each on 16 vCPUs (AMD EPYC, Intel Xeon).", "r²SCAN+rVV10 single point on a slab in our DFT code, with a search for lower electronic states, 2 runs (64 to 70 atoms): 550 to 669 s each on 16 vCPUs (Intel Xeon).", "optB88-vdW single point on a slab in our DFT code, with a search for lower electronic states, 2 runs (64 to 70 atoms): 158 to 245 s each on 16 vCPUs (AMD EPYC, Intel Xeon).", "RPBE single point on a slab in our DFT code, with a search for lower electronic states, 2 runs (64 to 70 atoms): 115 to 316 s each on 16 vCPUs (AMD EPYC, Intel Xeon).", "searches for saddles and their ends with a learned potential, and not DFT (70 atoms): 7 s on one shared H100.", "rev-vdW-DF2 force constants of an adsorbate by finite differences in our DFT code (70 atoms): 2,058 s on 16 vCPUs (Intel Xeon)."]}